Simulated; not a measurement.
{"formula": "WPd3Pt4", "space_group": "I4/mmm", "property": "orbital make-up of the electronic states", "method": {"name": "r²SCAN, with Löwdin's projections of the states", "program": "our DFT code", "known_error": "In our tests on 61 crystals, our DFT code and VASP agreed within 0.05 eV on a centre and 1 point on a share nine times in ten, but another choice of orbitals often changes a share by 10 to 60% of itself, and typically moves a centre by 0.1 eV, or by 0.3 for an early metal's d and 0.7 for a metal's p."}, "notes": ["Our DFT code projects the states on free atoms' orbitals, made orthogonal by Löwdin's method, and our own script averages over energy, so counts and shares are approximate.", "A shell's centre is the mean energy of the middle 80% of its filled states, over all its element's atoms, and its marks are the means around their 10% and 90% points. Its count includes its share of the bonds, so a formally empty shell has one too.", "Energies are from the Fermi level, and states are counted down to −12 eV, or −17 for W 5d. A shell may have gaps between its marks, so its centre is a mean and needn't be a level. Weight in a distant band can pull a mark far out, and the centre too.", "Densities of states are of both spins, and are converged to about 5%, except beside narrow peaks and in dips. Those at the Fermi level are averaged over about 0.1 eV, so beside a steep edge they take in its tail.", "The rest of the states lies in shells that aren't named, such as most elements' outer s, or in no orbital, as between the atoms. Most metals' empty p shells aren't projected on, so their neighbours' counts and shares take in part of that weight.", "These states are calculated without spin–orbit coupling, which would split Pt 5d and W 5d."], "values": {"filled_shells": {"W 5d": {"electrons_per_atom": 4.7, "centre_eV": -4.14, "lower_mark_eV": -6.6, "upper_mark_eV": -1.1}, "Pd 4d": {"electrons_per_atom": 9.3, "centre_eV": -2.96, "lower_mark_eV": -5.7, "upper_mark_eV": -0.7}, "Pt 5d": {"electrons_per_atom": 8.9, "centre_eV": -3.7, "lower_mark_eV": -6.1, "upper_mark_eV": -1.0}}, "states_at_the_fermi_level_per_eV_per_atom": 0.62, "mean_states_per_eV_per_atom_in_ranges_from_the_fermi_level": {"−1.5 to 0 eV": 1.07, "−0.3 to 0 eV": 0.92, "0 to 0.3 eV": 0.73, "0 to 1.5 eV": 0.72}, "shares_at_the_fermi_level_percent": {"Pt 5d": 36, "Pd 4d": 35, "W 5d": 17, "the rest": 11}, "states_at_the_fermi_level_per_eV_per_atom_of_its_element": {"W 5d": 0.86, "Pd 4d": 0.59, "Pt 5d": 0.45}}, "structure": {"cell": {"a": 3.946, "c": 15.561}, "sites": [["W", "2a", 0, 0, 0], ["Pd", "2b", 0, 0, 0.5], ["Pd", "4e", 0, 0, 0.2523], ["Pt", "8g", 0, 0.5, 0.1195]], "relaxed_in": "r²SCAN", "starting_structure": "a calculated one from the Alexandria database"}, "ground_state": {"method": "r²SCAN", "program": "our DFT code", "energy_above_hull_meV_per_atom": 21, "magnetic_order": "none"}, "notes_on_the_results": {"notes": ["Within 1.5 eV of the Fermi level the density of states, per eV and atom and averaged over about 0.1 eV, is highest (1.32) at the lower end of that range. Within 1.5 eV of the Fermi level it is lowest (0.51) at the upper end of that range."]}, "run_times": {"this_property": ["Our DFT code, r²SCAN single point with density of states (8 atoms, 9×9×9 k-mesh, 17×17×17 k-mesh for the density of states): 25 s on 16 vCPUs (AMD EPYC)."]}}